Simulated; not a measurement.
{"formula": "V6O5F19", "space_group": "P1", "property": "band gap", "method": {"name": "HSE06, without phonons or spin–orbit coupling", "program": "dft", "known_error": "In our tests on seven magnetic oxides of Ti or V, HSE06's gap was 0.9 to 2.2 eV wider than the measured one."}, "notes": ["Whether the gap is direct is judged in the zone of the magnetic cell, which is twice as large as the crystal's primitive cell and folds its bands.", "Excitations within a partly filled d shell can absorb light far below this gap.", "The remaining notes are on the crystal's structure and ground state.", "r²SCAN+U+rVV10 can choose the wrong magnetic order, or give one to a crystal that really has none.", "A U can give moments to a compound with one d electron that really has none, as it does the metal SrVO₃, and VO₂, whose ions really pair."], "caution": "The crystal's structure or ground state is in some doubt; see the notes after the results.", "values": {"band_gap_eV": 3.56, "gap_type": "indirect, but nearly direct", "least_direct_gap_eV": 3.58, "sizes_of_the_largest_moments_within_atomic_spheres_μB": {"V": 0.74}}, "structure": {"cell": {"a": 5.477, "b": 5.464, "c": 12.217, "alpha": 77.1, "beta": 89.86, "gamma": 88.96}, "sites": [["V", "1a", 0, 0, 0], ["V", "1a", 0.0299, 0.3085, 0.3331], ["V", "1a", 0.1571, 0.6742, 0.6663], ["V", "1a", 0.5028, 0.5509, 1.0001], ["V", "1a", 0.556, 0.8343, 0.3331], ["V", "1a", 0.6602, 0.2251, 0.6664], ["O", "1a", 0.2908, 0.7566, 1.0003], ["O", "1a", 0.3695, 0.4688, 0.6661], ["O", "1a", 0.7915, 0.7995, -0.0003], ["O", "1a", 0.8242, 0.1064, 0.3331], ["O", "1a", 0.8688, 0.4257, 0.6664], ["F", "1a", 0.0749, 0.6221, 0.8071], ["F", "1a", 0.0814, 0.292, 0.4748], ["F", "1a", 0.0833, 0.9566, 0.1405], ["F", "1a", 0.3226, 0.9464, 0.6666], ["F", "1a", 0.3278, 0.6027, 0.3331], ["F", "1a", 0.3371, 0.2788, 1.0001], ["F", "1a", 0.3067, 0.0958, 0.3335], ["F", "1a", 0.5765, 0.1296, 0.8067], ["F", "1a", 0.5826, 0.7961, 0.4771], ["F", "1a", 0.5875, 0.4619, 0.1407], ["F", "1a", 0.5766, 0.2684, 0.526], ["F", "1a", 0.5816, 0.9409, 0.1892], ["F", "1a", 0.5848, 0.6027, 0.8593], ["F", "1a", 0.8194, 0.5916, 0.3329], ["F", "1a", 0.8275, 0.945, 0.6669], ["F", "1a", 0.8327, 0.2801, -0.0004], ["F", "1a", 1.0734, 0.7644, 0.5256], ["F", "1a", 1.0818, 0.4327, 0.1914], ["F", "1a", 1.0839, 0.0959, 0.8598]], "relaxed_in": "r²SCAN+U+rVV10 (U = 1 eV on V)", "starting_structure": "a calculated one from the Materials Project"}, "ground_state": {"method": "r²SCAN+U+rVV10", "program": "dft", "energy_above_hull_meV_per_atom": 15, "band_gap_eV": 1.82, "magnetic_order": "antiferromagnetic"}, "notes_on_the_results": {"notes": ["The remaining notes are on the crystal's structure and ground state.", "The crystal's relaxation moved far from the starting structure."]}, "run_times": {"this_property": ["HSE06 single point with band energies (60 atoms, 12 k-points, bands at 6 k-points, spin-polarised): 2.4 min on 32 vCPUs (AMD EPYC)."]}}